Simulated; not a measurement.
{"formula": "ZnTa2O6", "space_group": "P4_2/mnm", "property": "point defect", "of": {"defect": "interstitial Ta"}, "method": {"name": "DD-RSH-CAM supercell at one k-point, with the atoms held where r²SCAN left them after a search in PBEsol, and corrected for its size", "program": "VASP 6.6.1, with our DFT code for the band gap and the permittivities, and pydefect 0.10.1 for the correction", "known_error": "This sort of defect wasn't checked systematically, but donors' levels deeper than 0.1 eV were 0.4 eV from measured ones on average, and anion vacancies' 0.2 eV."}, "notes": ["Charges from +5 to −3 were calculated, in a supercell of 72 atoms whose images lie 9.5 Å apart. There, at one mean-value k-point, away from Γ, VASP relaxed 25 defect structures with PBEsol, and then, with r²SCAN, the best at each charge that the defect held. A relaxation stops, often at its first step in the second functional, once it is predicted to gain under 4 meV more in the first or 8 meV in the second, and that gain is counted. One that runs out of steps may have up to 50 meV left. The size correction (after Kumagai and Oba) uses a static permittivity of 38 to 40 by axis.", "Each charge's spin was chosen in PBEsol, at a k-point that splits degenerate levels, so a higher one may be the true one. Only its likeliest places were calculated, so a lower one may have been missed. Only the nearest neighbours are listed, so longer bonds may be left out.", "The remaining notes are on the crystal's structure and ground state.", "In a wide-gap oxide of Ti, V, Nb, Ta, Mo or W, the gap in r²SCAN is typically 0 to 15% below the measured edge of absorption, by our tests."], "caution": "Some of these results are doubtful; see the notes after them.", "values": {"host_band_gap_eV": 5.46, "stable_charges": null, "transition_levels": [{"charges": "+5/+1", "above_valence_band_eV": 4.25, "below_conduction_band_eV": 1.21}, {"charges": "+1/0", "above_valence_band_eV": 4.5, "below_conduction_band_eV": 0.96}, {"charges": "0/-3", "above_valence_band_eV": null, "below_conduction_band_eV": null}]}, "structure": {"cell": {"a": 4.739, "c": 9.188}, "sites": [["Zn", "2a", 0, 0, 0], ["Ta", "4e", 0, 0, 0.332], ["O", "4f", 0.3109, 0.3109, 0], ["O", "8j", 0.2957, 0.2957, 0.323]], "relaxed_in": "r²SCAN", "starting_structure": "a calculated one from the Materials Cloud three-dimensional crystals database, as copied in the data set Massive Atomic Diversity"}, "ground_state": {"method": "r²SCAN", "program": "our DFT code", "energy_above_hull_meV_per_atom": 7, "magnetic_order": "none"}, "notes_on_the_results": {"notes": ["VASP then ran DD-RSH-CAM on ten of the defect's structures and on the perfect cell, with the atoms held. Those are the states that were stable in r²SCAN or might become so, and the hybrid hasn't tested any other charge. The valence-band top is the perfect cell's highest level, moved by r²SCAN's step from its k-point to the true top, and the gap of 5.5 eV is DD-RSH-CAM's by our DFT code. These values leave out spin–orbit coupling, which narrows the ground state's gap by 0.02 eV. DD-RSH-CAM's share of exact exchange falls from 100% at short range to 20% at long range, which is the inverse of the crystal's electronic permittivity, and is half way between at 0.3 Å. Where a band edge is made of d levels whose shell isn't full, DD-RSH-CAM's gap can be far too wide: by 1 to 3 eV in the monoxides from MnO to NiO (Liu et al., 2020, J. Phys.: Condens. Matter 32, 015502). In our tests it is 0.7 eV too wide in TiO₂, whose shell is empty, and in LiCoO₂, whose cobalt has no moment, it is 6.5 eV where HSE06 gives 4.2.", "The study in r²SCAN has these doubts. At a charge of +4 the electron is loosely trapped. In our tests such ones came out up to 1.1 eV deeper than in HSE06, so that charge's energy and levels aren't settled. At a charge of −3, but for the move of the conduction-band bottom to HSE06's, electrons are bound hardly more deeply than in the perfect crystal, if at all, and may lie on the host. So that charge isn't counted. Whether a charge more negative than +4 is stable isn't known, since that turns on an energy that this method can't give. The hybrid ran only on its structures, so a level beside a charge of −3 isn't settled here either.", "As the Fermi level rises through the gap, the defect's charge seems to go from +5 to +1, then 0, then −3. (+5/+1) lies 4.25 eV above the valence-band top and 1.21 eV below the conduction-band bottom. It takes more than one electron at once (negative U), and there the charge +4 lies 0.14 eV higher, +3 lies 0.06 eV higher and +2 lies 0.12 eV higher. (+1/0) lies 4.50 eV above the valence-band top and 0.96 eV below the conduction-band bottom. (0/−3) isn't settled, and came out 4.63 eV above the valence-band top and 0.83 eV below the conduction-band bottom. It takes more than one electron at once (negative U), and there the charge −1 lies 0.07 eV higher and −2 lies 0.13 eV higher.", "Counting from the valence-band top, the study from r²SCAN's energies, in HSE06's gap of 4.5 eV, has (+5/+4) at 3.54 eV; (+4/+1) unsettled at 3.60 eV; (+1/0) at 3.72 eV; (0/−1) at 3.85 eV; (−1/−3) at 3.95 eV. That puts (+5/+4) 0.93 eV, (+1/0) 0.75 eV, (0/−1) 0.62 eV and (−1/−3) 0.52 eV below HSE06's conduction-band bottom. That study's energy at a charge of +4 isn't plain r²SCAN's, whose self-interaction tends to spread a carrier. The trapped electron's energy is taken from its orbital, as calculated in the same structure without that carrier. Not all of that study's levels are settled.", "At a charge of +1, it has 6 O at 2.06 to 2.16 Å. At a charge of +5, it has 6 O at 1.92 to 2.03 Å. At a charge of 0, with one unpaired electron and 78% of the atoms' spin on three Ta, it has 6 O at 2.10 to 2.18 Å. At a charge of −3, it has 6 O at 2.17 Å.", "At a charge of −1, DD-RSH-CAM leaves a force of 0.8 eV/Å, net of any in the perfect cell, on an atom of a localised state that misses being stable by 0.07 eV, so that state might gain up to some tenths of an eV by relaxing. With self-interaction taken out, the study in r²SCAN traps an electron 0.93 eV from the conduction-band bottom, at a charge of +4. Methods can differ by half an eV or more on such a carrier, even on one structure.", "Where Ta has a partly filled d or f shell, its levels are less sure, since its structures and spins are r²SCAN's, and a hybrid too can misplace such a shell. At a charge of +5 the correction for the cell's size is 2.2 eV. It takes the charge as a point, and hasn't been tested here at so high a charge, so what rests on that state is less sure than usual.", "The remaining notes are on the crystal's structure and ground state.", "The crystal lies 7 meV per atom above another structure of this formula, a measured one (COD 2002311) in space group Pbcn."]}, "run_times": {"this_property": ["Our DFT code, r²SCAN DFPT permittivity and Born charges with their ground state (18 atoms, 75 k-points, further k-points of its own for the field's response): 8 s on 16 vCPUs (AMD EPYC).", "Our DFT code, RPA@r²SCAN dielectric matrix at one q-point with its ground state (18 atoms, 4 k-points, 861 empty bands, 150 eV screening cutoff): 20 s on 16 vCPUs (AMD EPYC).", "Our DFT code, DD-RSH-CAM single point (18 atoms, 32 k-points): 27 s on 16 vCPUs (AMD EPYC).", "Our DFT code, DD-RSH-CAM's screened stand-in single point with band energies (18 atoms, 32 k-points, bands at 1 k-point): 44 s on 16 vCPUs (AMD EPYC).", "Our DFT code, r²SCAN single point (18 atoms, 75 k-points): 10 s on 4 vCPUs (AMD EPYC).", "Our DFT code, HSE06 single point with band energies (18 atoms, 32 k-points, bands at 1 k-point): 25 s on 16 vCPUs (AMD EPYC).", "Our DFT code, r²SCAN single point with band energies (18 atoms, 108 k-points, bands at 4 k-points): 9 s on 4 vCPUs (AMD EPYC).", "Our DFT code, r²SCAN DFPT Γ-point phonons, permittivity and Born charges with their ground state (18 atoms, 75 k-points, further k-points of its own for the field's response): 22 s on 16 vCPUs (AMD EPYC).", "pydefect, finite-size charge corrections, 47 runs: 1 to 6 s each on 4 vCPUs, summing to 2.2 min.", "Its runs, timed or not, include those on the perfect crystal, and the semilocal search for the defect's structures."]}}